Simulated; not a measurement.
{"formula": "BaCo3O6", "space_group": "C2/m", "property": "band gap and magnetic moments under pressure", "method": {"name": "r²SCAN+U (U = 2.3 eV on Co), from cells of slightly less and more volume with the shape and atoms relaxed, at 0 K", "program": "dft", "known_error": "In our tests of r²SCAN on nine mostly stiff crystals without moments, the gap's dE/d ln V was on average 1.0 eV from the measured one and its dE/dP 7 meV per GPa, though a soft crystal's error per GPa can be many times that, and those tests say nothing of a magnet's slopes."}, "notes": ["The remaining notes are on the crystal's structure and ground state.", "In our tests on oxides, the gap in r²SCAN with a U missed measured ones by 0.5 eV on average, and was about as often too wide as too narrow.", "r²SCAN+U can choose the wrong magnetic order, or give one to a crystal that really has none."], "values": {"gap_slope_with_pressure_meV_per_GPa": -21.6, "gap_slope_with_log_volume_eV": 2.52, "least_direct_gap_slope_with_log_volume_eV": 2.55, "log_moment_slope_with_log_volume": 2.23, "hydrostatic_bulk_modulus_GPa": 117}, "structure": {"cell": {"a": 4.897, "b": 8.451, "c": 6.326, "beta": 103.55}, "sites": [["Ba", "2a", 0, 0, 0], ["Co", "2d", 0, 0.5, 0.5], ["Co", "4h", 0, 0.1674, 0.5], ["O", "4i", 0.2199, 0, 0.6576], ["O", "8j", 0.2128, 0.3347, 0.6595]], "relaxed_in": "r²SCAN+U (U = 2.3 eV on Co)", "starting_structure": "a guess, made by putting other elements into another crystal's structure, and relaxing or resizing it with learned potentials"}, "ground_state": {"method": "r²SCAN+U", "program": "dft", "energy_above_hull_meV_per_atom": 0, "band_gap_eV": 1.63, "magnetic_order": "antiferromagnetic"}, "notes_on_the_results": {"notes": ["With 2% less and more volume (steps of 0.02 in ln V), and the shape and atoms relaxed, in the same magnetic order, the pressure changes by +2.44 and −2.22 GPa, which is a bulk modulus of 117 GPa. Each 1% of volume changes a by 0.26%, b by 0.26% and c by 0.48%, and the angles too.", "The r²SCAN+U gap changes by −52 meV when squeezed and by +48 meV when stretched, so dE/d ln V is 2.52 eV and dE/dP is −21.6 meV per GPa.", "The least direct gap changes by −52 meV when squeezed and by +51 meV when stretched, so its dE/d ln V is 2.55 eV and its dE/dP is −21.9 meV per GPa.", "The integral of the spin density's size, which is 0.17 μB per atom, changes by −4.04% when squeezed and by +4.87% when stretched, so d ln m/d ln V is 2.23."]}, "run_times": {"this_property": ["r²SCAN+U relaxation in a fixed cell, 7 runs (20 atoms, 144 k-points, spin-polarised): from 28 s (2 steps) to 50 s (5 steps) on 16 vCPUs (AMD EPYC), summing to 4.8 min.", "r²SCAN+U single point with band energies, 3 runs (20 atoms, 144 k-points, spin-polarised): from 31 s (bands at 71 k-points) to 35 s (bands at 51 k-points) on 16 vCPUs (AMD EPYC), summing to 97 s.", "Together these used 1.7 vCPU-hours."]}}